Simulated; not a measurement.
{"formula": "KFe2Mo2O10H3", "space_group": "C2/m", "property": "orbital make-up of the electronic states", "method": {"name": "r²SCAN+U (U = 2.5 eV on Fe and 2.7 eV on Mo), with Löwdin's projections of the states", "program": "our DFT code", "known_error": "In our tests on eleven compounds of Cr to Ni, VASP's U, which acts on other orbitals than our DFT code's, gave the d states 1 to 9 points more of the valence edge, in one made the lowest empty state another band's, and moved the d states' centre up by up to 0.4 eV and the anion's p down by up to 0.6 in the five where those were compared, while another choice of orbitals often changes a share by 10 to 60% of itself."}, "notes": ["Our DFT code projects the states on free atoms' orbitals, made orthogonal by Löwdin's method, and our own script averages over energy, so counts and shares are approximate.", "A shell's centre is the mean energy of the middle 80% of its filled states, over all its element's atoms, and its marks are the means around their 10% and 90% points. Its count includes its share of the bonds, so a formally empty shell has one too.", "What a shell has below the lowest energy that is counted, as in the 2s bands of N, O and F, is left out, so its count can be short.", "Energies are from the valence-band top, and states are counted down to −12 eV, or −17 for K 3p. A shell may have gaps between its marks, so its centre is a mean and needn't be a level. Weight in a distant band can pull a mark far out, and the centre too.", "The U lowers the filled states of the shell that it acts on and raises the empty ones, so these figures depend on its size.", "The shares of the highest filled and the lowest empty state are means over any states that are degenerate with them. Those within 0.3 eV can differ, since a flatter band nearby can outweigh that state.", "The rest of the states lies in shells that aren't named, such as most elements' outer s, or in no orbital, as between the atoms. Most metals' empty p shells aren't projected on, so their neighbours' counts and shares take in part of that weight.", "The remaining notes are on the crystal's structure and ground state.", "In our tests on oxides, the gap in r²SCAN with a U missed measured ones by 0.5 eV on average, and was about as often too wide as too narrow.", "r²SCAN+U can choose the wrong magnetic order, or give one to a crystal that really has none."], "caution": "The crystal's structure or ground state is in some doubt; see the notes after the results.", "structure": {"cell": {"a": 9.557, "b": 6.645, "c": 7.829, "beta": 116.21}, "sites": [["K", "2a", 0, 0, 0], ["Fe", "4f", 0.25, 0.25, 0.5], ["Mo", "4i", 0.4203, 0, 0.2182], ["O", "4i", 0.1423, 0, 0.5751], ["O", "4i", 0.2825, 0, 0.9817], ["O", "4i", 0.3189, 0, 0.366], ["O", "8j", 0.0395, 0.2832, 0.2634], ["H", "2c", 0, 0, 0.5], ["H", "4i", 0.177, 0, 0.7124]], "relaxed_in": "r²SCAN+U (U = 2.5 eV on Fe and 2.7 eV on Mo)", "starting_structure": "a calculated one from the Materials Cloud three-dimensional crystals database, as copied in the data set Massive Atomic Diversity"}, "values": {"filled_shells": {"K 3p": {"electrons_per_atom": 6.0, "centre_eV": -12.59, "lower_mark_eV": -12.7, "upper_mark_eV": -12.5}, "Fe 3d": {"electrons_per_atom": 6.1, "centre_eV": -3.3, "lower_mark_eV": -6.1, "upper_mark_eV": -0.3}, "Mo 4d": {"electrons_per_atom": 3.4, "centre_eV": -5.68, "lower_mark_eV": -6.6, "upper_mark_eV": -4.2}, "O 2p": {"electrons_per_atom": 4.9, "centre_eV": -4.24, "lower_mark_eV": -6.7, "upper_mark_eV": -2.5}, "H 1s": {"electrons_per_atom": 0.3, "centre_eV": -7.89, "lower_mark_eV": -8.6, "upper_mark_eV": -5.4}}, "shares_within_0.3_eV_of_the_valence_band_top_percent": {"Fe 3d": 91, "O 2p": 7, "Mo 4d": 1, "the rest": 1}, "shares_within_0.3_eV_of_the_conduction_band_bottom_percent": {"Mo 4d": 53, "O 2p": 31, "Fe 3d": 8, "the rest": 8}, "shares_of_the_highest_filled_state_percent": {"Fe 3d": 89, "O 2p": 9, "Mo 4d": 1, "the rest": 1}, "shares_of_the_lowest_empty_state_percent": {"Mo 4d": 50, "O 2p": 26, "Fe 3d": 17, "the rest": 7}}, "ground_state": {"method": "r²SCAN+U", "program": "our DFT code", "energy_above_hull_meV_per_atom": 14, "magnetic_order": "antiferromagnetic"}, "notes_on_the_results": {"notes": ["The highest energy at which K 3p holds most of the states is −12.52 eV, and the next band begins 3.85 eV above that.", "The remaining notes are on the crystal's structure and ground state.", "The electrons with a U may settle in several states, and this is the lowest that a search found in this cell."]}, "run_times": {"this_property": ["Our DFT code, r²SCAN+U single point with density of states (18 atoms, 100 k-points, 968-point k-mesh for the density of states, spin-polarised): 99 s on 16 vCPUs (AMD EPYC)."]}}